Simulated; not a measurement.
{"formula": "La2Ni4Ga3Ge", "space_group": "P-4m2", "property": "electric field gradients and quadrupole couplings", "method": {"name": "r²SCAN", "program": "our DFT code", "known_error": "In our tests on 74 crystals, 83 quadrupole couplings of various elements lay typically 10% from the measured ones, and within 25% four times in five, though small ones can be far off."}, "notes": ["The gradients are for atoms at rest. Vzz is the tensor's principal value of largest size. A coupling is the size of eQVzz/h, for the isotope's tabulated quadrupole moment Q (Stone, IAEA, INDC(NDS)-0833, 2021). A site's number counts its element's sites in the structure's order."], "caution": "Some of these results are doubtful; see the notes after them.", "structure": {"cell": {"a": 4.237, "c": 9.625}, "sites": [["La", "2g", 0, 0.5, 0.2482], ["Ni", "1a", 0, 0, 0], ["Ni", "1b", 0.5, 0.5, 0], ["Ni", "2g", 0, 0.5, 0.6256], ["Ga", "1c", 0.5, 0.5, 0.5], ["Ga", "2g", 0, 0.5, 0.8808], ["Ge", "1d", 0, 0, 0.5]], "relaxed_in": "r²SCAN", "starting_structure": "a calculated one from the Alexandria database"}, "values": {"sites": {"La": {"Vzz_1e21_V_per_m2": 2.16, "asymmetry": 0.31, "isotope": "139La", "quadrupole_coupling_size_MHz": 10.8, "highest_NQR_line_MHz": 2.28}, "Ni1": {"Vzz_1e21_V_per_m2": 2.09, "asymmetry": 0.0, "isotope": "61Ni", "quadrupole_coupling_size_MHz": 8.17, "highest_NQR_line_MHz": 4.09}, "Ni2": {"Vzz_1e21_V_per_m2": 2.71, "asymmetry": 0.0, "isotope": "61Ni", "quadrupole_coupling_size_MHz": 10.6, "highest_NQR_line_MHz": 5.32}, "Ni3": {"Vzz_1e21_V_per_m2": 2.41, "asymmetry": 0.69, "isotope": "61Ni", "quadrupole_coupling_size_MHz": 9.43, "highest_NQR_line_MHz": 5.07}, "Ga1": {"Vzz_1e21_V_per_m2": -4.99, "asymmetry": 0.0, "Vzz_axis": "along c", "isotope": "69Ga", "quadrupole_coupling_size_MHz": 20.7, "highest_NQR_line_MHz": 10.3}, "Ga2": {"Vzz_1e21_V_per_m2": -1.47, "asymmetry": 0.4, "Vzz_axis": "along c (towards a neighbouring Ni)", "isotope": "69Ga", "quadrupole_coupling_size_MHz": 6.08, "highest_NQR_line_MHz": 3.12}, "Ge": {"Vzz_1e21_V_per_m2": -7.0, "asymmetry": 0.0, "isotope": "73Ge", "quadrupole_coupling_size_MHz": 33.2, "highest_NQR_line_MHz": 5.53}}}, "ground_state": {"method": "r²SCAN", "program": "our DFT code", "energy_above_hull_meV_per_atom": 24, "magnetic_order": "none"}, "notes_on_the_results": {"notes": ["By Löwdin's projections, Ga1's p orbital along the axis of Vzz holds 0.85 electrons, and the two across it 0.72 each on average; Ga2's p orbital along the axis of Vzz holds 0.87 electrons, and the two across it 0.82 each on average. These counts move charge from anions to cations, so they compare only between sites with like neighbours, and to about 0.03 electron. In our tests an imbalance of under 0.2 electron followed the gradient poorly.", "The gradient at Ni1, Ni2 and Ni3 is less sure than the known error says. In our repeats of gradients over 0.3 × 10²¹ V/m² that passed our other checks, our DFT code's and VASP's sizes differed by over a quarter at 17 of 48 sites of Ni and 12 of 44 of Ir, against 4% of all others.", "At La, Ni1, Ni2, Ni3 and Ge, a coarser mesh of k-points may change the gradient by up to a quarter, or by 0.04 × 10²¹ V/m² where it is small."]}, "run_times": {"this_property": ["Our DFT code, r²SCAN single point with electric field gradients, 2 runs (10 atoms): 29 s (1,152 k-points) and 39 s (2,352 k-points) on 16 vCPUs (AMD EPYC).", "Our DFT code, r²SCAN single point (10 atoms, 576 k-points): 63 s on 4 vCPUs (AMD EPYC).", "Together these used 22 vCPU-minutes."]}}